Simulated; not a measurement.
{"formula": "Na3Pm2HoSe6", "space_group": "C2/m", "property": "band gap", "method": {"name": "HSE06, without phonons or spin–orbit coupling", "program": "our DFT code", "known_error": "In our tests on six semiconductors with 4f electrons in the core, HSE06's gap was narrower than the measured one, mostly an edge of absorption, by 0.35 eV on average and by up to 0.6."}, "notes": ["Real 4f levels can lie within the gap, and absorb light below it.", "Coordinates of k are in the reciprocal axes of the conventional cell.", "The remaining notes are on the crystal's structure and ground state.", "Pm and Ho are calculated as trivalent, with their 4f electrons held in the core, so those moments and levels are left out. Their PAW files are pslibrary's, regenerated with an added f projector that was set by agreement with VASP."], "structure": {"cell": {"a": 7.228, "b": 12.519, "c": 7.284, "beta": 109.34}, "sites": [["Na", "2a", 0, 0, 0], ["Na", "4g", 0, 0.3322, 0], ["Pm", "4h", 0, 0.1664, 0.5], ["Ho", "2d", 0, 0.5, 0.5], ["Se", "4i", 0.2534, 0, 0.7361], ["Se", "8j", 0.2416, 0.3372, 0.7366]], "relaxed_in": "r²SCAN+rVV10", "starting_structure": "a calculated one from the Alexandria database"}, "values": {"band_gap_eV": 2.56, "gap_type": "indirect", "valence_top_at": "Γ", "conduction_bottom_at": "zone-boundary point k = (0, 1, 0)", "least_direct_gap_eV": 3.0, "least_direct_gap_at": "zone-boundary point k = (0.5, 0.5, −0.5)"}, "ground_state": {"method": "r²SCAN+rVV10", "program": "our DFT code", "energy_above_hull_meV_per_atom": 3, "band_gap_eV": 2.11, "magnetic_order_without_4f_moments": "none"}, "run_times": {"this_property": ["Our DFT code, HSE06 single point with band energies (12 atoms, 36 k-points, bands at 5 k-points): 3.0 min on 16 vCPUs (Intel Xeon)."]}}